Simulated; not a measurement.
{"formula": "SiAs2", "space_group": "Pbam", "property": "spin–orbit splittings at the band edges", "method": {"name": "r²SCAN with spin–orbit coupling", "program": "dft", "known_error": "In our tests on 11 semiconductors with no atom heavier than tellurium, r²SCAN's split-off energies were typically 5% under the measured ones (in Carrier and Wei, arXiv:cond-mat/0403409), while its gaps are usually too narrow, and its spin splittings have had only one test against measurement (Sakano et al., arXiv:1205.3005)."}, "notes": ["The bands, and so the gap, were made self-consistent with spin–orbit coupling, with no atom moved.", "The crystal has an inversion, which with time reversal keeps every level twofold, so no band's spins are split.", "Coordinates of k are in the reciprocal axes of the conventional cell.", "The remaining notes are on the crystal's structure and ground state.", "The gap in r²SCAN+rVV10 is typically 20 to 30% too narrow, by our tests."], "structure": {"cell": {"a": 10.171, "b": 15.047, "c": 3.65}, "sites": [["Si", "4g", 0.0918, 0.1462, 0], ["Si", "4h", 0.1897, 0.7641, 0.5], ["As", "4g", 0.1671, 0.2942, 0], ["As", "4g", 0.2277, 0.5449, 0], ["As", "4h", 0.0472, 0.8896, 0.5], ["As", "4h", 0.0983, 0.6141, 0.5]], "relaxed_in": "r²SCAN+rVV10", "starting_structure": "a calculated one from the Materials Project"}, "values": {"r²SCAN_gap_without_the_coupling_eV": 1.19, "r²SCAN_gap_with_the_coupling_eV": 1.19, "valence_top_at": "Γ", "conduction_bottom_at": "near k = (0.38, 0, 0)", "valence_spin_splitting_meV": 0, "valence_spin_splitting_coefficient_α_eV_Å": 0, "conduction_spin_splitting_meV": 0, "conduction_spin_splitting_coefficient_α_eV_Å": 0}, "ground_state": {"method": "r²SCAN+rVV10", "program": "dft", "energy_above_hull_meV_per_atom": 0, "magnetic_order": "none"}, "notes_on_the_results": {"notes": ["Without the coupling, neither edge is a threefold level that lies clear of the other bands, so no split-off energy is given."]}, "run_times": {"this_property": ["r²SCAN single point (24 atoms, 20 k-points): 8 s on 16 vCPUs (AMD EPYC).", "r²SCAN single point (24 atoms, 72 k-points): 31 s on 4 vCPUs (Intel Xeon 6975P-C).", "r²SCAN single point with band energies, 3 runs (24 atoms, 20 k-points): from 23 s (bands at 15 k-points) to 31 s (bands at 7 k-points) on 4 vCPUs, summing to 84 s.", "r²SCAN+SOC single point with band energies (24 atoms, 20 k-points, with a search for the band edges over many further k-points): 30 s on 16 vCPUs (AMD EPYC).", "Together these used 18 vCPU-minutes."]}}